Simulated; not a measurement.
{"formula": "NaLi2PdF8", "space_group": "P2/m", "property": "band gap", "method": {"name": "HSE06, without phonons or spin–orbit coupling", "program": "dft", "known_error": "We have no test on such magnets, and in our tests on 44 magnetic insulators of 3d metals HSE06 missed the measured gap by 0.7 eV on average."}, "notes": ["The least direct gap is taken within one spin.", "Coordinates of k are in the reciprocal axes of the conventional cell.", "The remaining notes are on the crystal's structure and ground state.", "r²SCAN can choose the wrong magnetic order, or give one to a crystal that really has none."], "caution": "The crystal's structure or ground state is in some doubt; see the notes after the results.", "values": {"band_gap_eV": 3.31, "gap_type": "indirect", "valence_top_at": "zone-boundary point k = (0.5, 0.5, −0.5)", "conduction_bottom_at": "zone-boundary point k = (0.5, 0, 0)", "least_direct_gap_eV": 3.41, "least_direct_gap_at": "zone-boundary point k = (0.5, 0, −0.5)", "sizes_of_the_largest_moments_within_atomic_spheres_μB": {"F": 0.48}}, "structure": {"cell": {"a": 4.561, "b": 6.55, "c": 4.68, "beta": 90.46}, "sites": [["Na", "1a", 0, 0, 0], ["Li", "2l", 0.5, 0.2707, 0.5], ["Pd", "1b", 0, 0.5, 0], ["F", "2m", 0.3239, 0, 0.3841], ["F", "2n", 0.2739, 0.5, 0.3129], ["F", "4o", 0.2158, 0.2839, 0.8223]], "relaxed_in": "r²SCAN", "starting_structure": "a calculated one from the Alexandria database"}, "ground_state": {"method": "r²SCAN", "program": "dft", "energy_above_hull_meV_per_atom": 43, "band_gap_eV": 1.18, "magnetic_order": "ferromagnetic", "kind_of_order_is_decided_in_this_method": false}, "notes_on_the_results": {"notes": ["Both edges belong to the minority spin.", "The remaining notes are on the crystal's structure and ground state.", "The magnetic order is undecided, since the lowest states are too close to rank with confidence."]}, "run_times": {"this_property": ["HSE06 single point with band energies (12 atoms, 60 k-points, bands at 6 k-points, spin-polarised): 37 s on 16 vCPUs (Intel Xeon)."]}}